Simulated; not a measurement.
{"material": "amorphous SiO₂/largely crystalline HfO₂ with an oxide layer of 75% Ti and 25% Y", "family": "dipole layers between amorphous silica and largely crystalline hafnia", "design": {"dopant": "Ti", "codopant": "Y", "share": 25}, "added_cations_1e14_per_cm2": {"Ti": 5.44, "Y": 1.81}, "method": "Learned potentials made this structure. NEP89 quenched the two films, and PET-MAD relaxed them, and then, with every mass set to 25 u, melted the middle of the stack at 5000 K, held it at 3200 K for 4.5 ps, cooled it to 1400 K in 9 ps and then to 100 K, and relaxed it. r²SCAN at 500 eV (PAW, Γ point, dipole correction) then relaxed it for up to 12 steps, towards 0.12 eV/Å. Atoms tagged 0 stayed where the potentials put them, and those tagged 2 moved as one body. The undoped stacks' and crystalline oxides' values were calculated beforehand in the DFT code, with the same PAW files. A threshold shift is the vacuum step of a blank, which is the same stack with a layer of HfO₂, less this stack's.", "check_against_measurements": "This method missed its check: for six elements, differences between mean shifts were 0.32 V off, where 0.25 was allowed and predicting no change gives 0.44. That supports a large change's direction, and not its size. The other quantities are unchecked. Measured with Ti alone, in other stacks: about +0.25 V for 1 nm of its oxide (Maeng et al., Applied Physics Letters 96, 082905, 2010). Measured with Y alone, in other stacks: −0.14 V for 0.1 nm of its oxide, and −0.22 V for 0.7 nm (Zheng et al., IEEE Transactions on Electron Devices, 2022).", "limits": "There is no silicon channel, gate metal or fixed charge, and the layer was put at the interface by hand. The potentials have no explicit long-range electrostatics. PET-MAD's energies favour large dipoles more than r²SCAN's do, so it probably exaggerates differences between layers. The slab's free faces can set its gap. The melt's height is fixed by an assumed volume for each oxide, which the added thickness mostly repeats.", "note": "This is one small glass. Its step scatters from glass to glass by 0.6 to 1.2 V, depending on the layer, so only the mean of many is a prediction. A state's shares are as the DFT code divides it among the atoms, and another division would give other shares.", "zero_of_the_shifts": "The blank only adds HfO₂ to HfO₂, which should shift nothing, yet its vacuum step lies 0.26 ± 0.05 V from that of the stack with no layer, for an unknown cause. So the zero of these shifts is unsure by about that much, and those from the blank were mostly more negative than the measured ones. This layer's mean shift is negative from the blank and positive from the stack with no layer, so the calculation doesn't show which way it moves a threshold.", "threshold_shift_of_all_cells_V": {"mean": -0.105, "standard_error": 0.063, "cells": 127, "mean_from_the_stack_with_no_layer": 0.158}, "r2SCAN": {"vacuum_step_hafnia_less_silica_eV": -2.889, "slab_gap_eV": 3.103, "highest_filled_state_shares": {"O": 0.95, "Si": 0.02, "Hf": 0.0, "Ti": 0.01, "Y": 0.01}, "lowest_empty_state_shares": {"O": 0.2, "Si": 0.0, "Hf": 0.05, "Ti": 0.74, "Y": 0.01}, "threshold_shift_V": 1.474, "largest_force_left_eV_per_angstrom": 0.098, "dopants": {"Ti": {"effective_coordination_number": 3.89, "oxygen_bond_angstrom": 1.845, "share_of_its_oxygens_on_Si": 0.27, "share_of_its_oxygens_on_Hf": 0.5}, "Y": {"effective_coordination_number": 4.95, "oxygen_bond_angstrom": 2.274, "share_of_its_oxygens_on_Si": 0.45, "share_of_its_oxygens_on_Hf": 0.18}}, "Si_O_Si_bridges": 40, "oxygens_on_one_Si": 16, "O_O_bonds": 0}, "structure_from_the_learned_potentials": {"cell_angstrom": [10.5, 10.5, 29.0], "elements": "O O O O O Si Si O Si Si Si O Si Si O O O Si O Si Si O O Si Si Si O O O O O Si O O O O O O O O Si O O O Si O O O O O O O O Si O O O Si Si O Si Si Si O Si O Si O O O O O Hf O O O Hf O Hf O O O O O O O Hf O O O Hf Hf O O O O Hf O O O O O O Hf Hf O Hf O Hf O O Hf O O Hf Hf O O Hf O Hf O Hf O Hf O Hf O O Hf O Hf O O Hf O O O O O O O Hf Hf Ti Y Ti O O O O O O O O Ti O Ti O O O O O Ti Ti O Y", "tags": "10101100000011110010110100110001001100111010000101011100101101001011011021122222121211221221222121211111111222211122211221121112221212122121121111111111111111111111111", "positions_angstrom": [[1.362, 8.052, 9.091], [6.463, 9.793, 5.299], [7.804, 5.073, 12.434], [7.145, 3.904, 5.679], [2.571, 5.285, 12.448], [9.296, 0.706, 9.048], [5.062, 9.721, 6.137], [4.737, 3.018, 6.223], [2.286, 0.317, 6.216], [1.471, 7.931, 7.485], [6.609, 5.971, 8.572], [3.157, 4.156, 7.953], [1.226, 6.164, 12.75], [9.233, 4.349, 12.167], [3.883, 0.928, 10.992], [10.436, 5.203, 12.866], [5.326, 6.929, 8.197], [5.747, 4.28, 6.414], [1.458, 7.17, 13.977], [3.699, 2.698, 7.412], [2.1, 7.307, 10.324], [4.46, 3.483, 11.349], [3.79, 0.089, 5.58], [4.066, 4.58, 12.525], [8.681, 3.822, 6.247], [6.807, 9.943, 8.566], [9.714, 9.876, 9.851], [7.136, 7.556, 12.074], [4.597, 8.189, 6.027], [6.177, 4.528, 7.965], [0.676, 4.201, 8.591], [3.894, 2.32, 10.248], [8.748, 3.639, 7.867], [8.982, 10.395, 5.359], [9.226, 2.936, 12.989], [6.757, 5.864, 10.151], [1.889, 9.407, 6.928], [8.011, 6.479, 7.851], [9.82, 2.069, 9.742], [7.649, 0.778, 8.965], [2.153, 4.345, 9.188], [4.516, 2.015, 8.631], [7.954, 4.06, 15.174], [9.978, 0.842, 7.576], [9.97, 1.032, 5.96], [5.452, 10.163, 7.676], [8.366, 7.775, 5.536], [2.406, 3.008, 10.07], [2.732, 6.909, 7.233], [3.256, 8.12, 11.038], [0.962, 0.732, 5.352], [1.781, 10.381, 14.221], [5.665, 9.519, 12.613], [2.795, 7.329, 16.67], [9.45, 2.54, 5.6], [2.49, 1.681, 7.09], [2.442, 5.777, 9.861], [7.912, 9.303, 5.878], [6.791, 9.115, 11.531], [6.474, 9.136, 9.937], [9.066, 6.73, 6.591], [6.692, 6.018, 11.754], [4.341, 6.862, 6.888], [4.889, 5.607, 5.983], [5.705, 6.01, 19.158], [9.337, 5.275, 5.909], [9.771, 3.579, 9.162], [9.253, 0.506, 18.073], [0.046, 7.358, 6.921], [0.829, 7.165, 11.435], [9.404, 4.381, 10.539], [7.828, 9.237, 7.511], [9.645, 9.411, 22.161], [6.39, 0.935, 17.92], [6.808, 2.526, 19.786], [0.258, 0.661, 21.882], [6.977, 7.661, 23.252], [5.825, 2.411, 23.692], [4.386, 2.409, 22.172], [3.017, 9.402, 23.634], [6.159, 9.528, 16.248], [0.573, 5.911, 23.698], [1.486, 2.123, 19.65], [5.826, 5.914, 23.692], [8.175, 9.814, 12.011], [3.915, 0.373, 17.784], [6.978, 4.162, 23.258], [3.016, 5.906, 23.646], [4.112, 9.37, 19.987], [0.259, 4.159, 21.885], [9.642, 2.411, 22.164], [8.014, 7.731, 19.636], [2.98, 0.659, 21.687], [5.506, 4.159, 21.876], [3.017, 2.402, 23.65], [6.032, 4.577, 18.459], [9.644, 5.911, 22.16], [4.024, 2.283, 20.001], [0.574, 2.408, 23.701], [1.532, 9.306, 19.571], [1.356, 0.538, 17.653], [9.307, 2.534, 19.711], [5.223, 2.726, 16.348], [5.251, 2.659, 18.407], [2.389, 3.944, 19.556], [6.902, 5.961, 20.267], [0.024, 5.902, 18.197], [5.507, 7.657, 21.866], [4.388, 5.907, 22.171], [2.983, 7.647, 21.686], [8.264, 2.415, 23.63], [10.486, 9.354, 18.121], [9.3, 7.683, 18.125], [4.276, 6.06, 19.929], [1.726, 7.656, 23.271], [1.724, 4.156, 23.277], [8.233, 4.161, 21.673], [0.785, 4.036, 18.191], [2.695, 0.475, 15.878], [8.233, 0.665, 21.672], [6.974, 0.662, 23.255], [9.424, 5.876, 20.039], [0.067, 2.146, 17.973], [8.264, 9.412, 23.622], [2.709, 7.626, 19.586], [1.663, 5.881, 19.714], [2.723, 0.507, 19.482], [2.981, 4.149, 21.693], [0.574, 9.409, 23.699], [4.39, 9.407, 22.164], [6.855, 9.475, 19.538], [1.726, 0.657, 23.273], [6.258, 7.336, 18.38], [0.261, 7.662, 21.877], [7.959, 4.242, 19.597], [5.826, 9.411, 23.685], [8.265, 5.915, 23.624], [1.46, 7.419, 17.733], [8.235, 7.659, 21.67], [8.586, 4.964, 17.83], [9.332, 9.403, 20.042], [5.504, 0.661, 21.87], [7.896, 0.758, 19.527], [5.4, 9.333, 18.11], [5.953, 0.899, 15.887], [3.408, 9.882, 12.276], [0.798, 8.82, 14.6], [9.808, 8.776, 13.519], [3.551, 3.83, 17.982], [2.495, 2.514, 15.839], [10.417, 9.195, 16.121], [3.14, 5.839, 16.176], [7.74, 7.071, 15.274], [7.466, 1.07, 14.879], [5.227, 5.72, 12.363], [8.728, 2.543, 14.733], [4.09, 4.022, 14.075], [10.127, 9.189, 11.552], [9.924, 2.356, 16.083], [1.079, 9.977, 11.79], [2.641, 8.68, 15.8], [4.438, 0.574, 14.939], [3.864, 7.834, 17.867], [3.657, 3.864, 15.856], [8.515, 5.643, 15.977], [10.247, 5.899, 16.157], [7.655, 8.952, 14.235]]}, "structure_after_r2SCAN": {"cell_angstrom": [10.5, 10.5, 29.0], "elements": "O O O O O Si Si O Si Si Si O Si Si O O O Si O Si Si O O Si Si Si O O O O O Si O O O O O O O O Si O O O Si O O O O O O O O Si O O O Si Si O Si Si Si O Si O Si O O O O O Hf O O O Hf O Hf O O O O O O O Hf O O O Hf Hf O O O O Hf O O O O O O Hf Hf O Hf O Hf O O Hf O O Hf Hf O O Hf O Hf O Hf O Hf O Hf O O Hf O Hf O O Hf O O O O O O O Hf Hf Ti Y Ti O O O O O O O O Ti O Ti O O O O O Ti Ti O Y", "tags": "10101100000011110010110100110001001100111010000101011100101101001011011021122222121211221221222121211111111222211122211221121112221212122121121111111111111111111111111", "positions_angstrom": [[1.381, 8.029, 9.102], [6.463, 9.793, 5.299], [7.838, 4.962, 12.416], [7.145, 3.904, 5.679], [2.62, 5.134, 12.378], [9.296, 0.718, 9.037], [5.062, 9.721, 6.137], [4.737, 3.018, 6.223], [2.286, 0.317, 6.216], [1.471, 7.931, 7.485], [6.609, 5.971, 8.572], [3.157, 4.156, 7.953], [1.3, 6.045, 12.67], [9.284, 4.305, 12.066], [3.957, 0.944, 10.986], [10.455, 5.155, 12.838], [5.326, 6.929, 8.197], [5.747, 4.28, 6.414], [1.625, 7.051, 13.877], [3.699, 2.698, 7.412], [2.186, 7.251, 10.274], [4.568, 3.516, 11.164], [3.79, 0.089, 5.58], [4.15, 4.523, 12.379], [8.681, 3.822, 6.247], [6.807, 9.943, 8.566], [9.776, 9.865, 9.76], [7.253, 7.467, 12.031], [4.597, 8.189, 6.027], [6.177, 4.528, 7.965], [0.676, 4.201, 8.591], [3.924, 2.308, 10.198], [8.748, 3.639, 7.867], [8.982, 10.395, 5.359], [9.386, 2.817, 12.718], [6.793, 5.812, 10.139], [1.889, 9.407, 6.928], [8.011, 6.479, 7.851], [9.807, 2.081, 9.747], [7.646, 0.768, 9.001], [2.157, 4.304, 9.181], [4.516, 2.015, 8.631], [8.151, 3.768, 14.958], [9.978, 0.842, 7.576], [9.97, 1.032, 5.96], [5.452, 10.163, 7.676], [8.366, 7.775, 5.536], [2.411, 2.97, 10.072], [2.732, 6.909, 7.233], [3.358, 8.036, 10.977], [0.962, 0.732, 5.352], [1.98, 10.357, 13.968], [5.793, 9.443, 12.524], [3.103, 7.219, 16.264], [9.45, 2.54, 5.6], [2.49, 1.681, 7.09], [2.512, 5.729, 9.828], [7.912, 9.303, 5.878], [6.912, 9.027, 11.462], [6.53, 9.051, 9.893], [9.066, 6.73, 6.591], [6.752, 5.944, 11.732], [4.341, 6.862, 6.888], [4.889, 5.607, 5.983], [6.067, 5.822, 18.766], [9.337, 5.275, 5.909], [9.774, 3.576, 9.131], [9.603, 0.338, 17.719], [0.046, 7.358, 6.921], [0.917, 7.045, 11.37], [9.419, 4.449, 10.462], [7.828, 9.237, 7.511], [10.01, 9.218, 21.766], [6.728, 0.755, 17.554], [7.157, 2.348, 19.417], [0.622, 0.468, 21.486], [7.341, 7.468, 22.857], [6.19, 2.218, 23.296], [4.75, 2.216, 21.776], [3.382, 9.209, 23.238], [6.423, 9.356, 15.884], [0.938, 5.718, 23.302], [1.832, 1.932, 19.293], [6.19, 5.721, 23.296], [8.308, 9.701, 11.911], [4.256, 0.214, 17.435], [7.342, 3.968, 22.862], [3.38, 5.713, 23.25], [4.482, 9.184, 19.61], [0.623, 3.966, 21.489], [10.007, 2.218, 21.769], [8.36, 7.534, 19.246], [3.344, 0.466, 21.291], [5.87, 3.966, 21.48], [3.381, 2.208, 23.255], [6.398, 4.391, 18.078], [10.008, 5.718, 21.765], [4.377, 2.083, 19.635], [0.938, 2.215, 23.306], [1.894, 9.116, 19.235], [1.689, 0.33, 17.33], [9.659, 2.361, 19.328], [5.492, 2.548, 16.019], [5.595, 2.482, 18.057], [2.701, 3.769, 19.207], [7.252, 5.772, 19.89], [0.378, 5.724, 17.79], [5.871, 7.464, 21.471], [4.753, 5.714, 21.776], [3.348, 7.454, 21.29], [8.629, 2.222, 23.234], [10.83, 9.17, 17.794], [9.664, 7.49, 17.765], [4.646, 5.898, 19.544], [2.09, 7.463, 22.875], [2.088, 3.963, 22.882], [8.598, 3.968, 21.277], [1.121, 3.852, 17.849], [2.979, 0.349, 15.582], [8.598, 0.472, 21.277], [7.338, 0.469, 22.859], [9.779, 5.678, 19.659], [0.426, 1.964, 17.585], [8.629, 9.219, 23.227], [3.065, 7.442, 19.188], [2.014, 5.718, 19.328], [3.066, 0.326, 19.12], [3.345, 3.956, 21.298], [0.939, 9.216, 23.303], [4.755, 9.214, 21.768], [7.224, 9.288, 19.147], [2.09, 0.464, 22.877], [6.601, 7.158, 18.0], [0.626, 7.469, 21.481], [8.32, 4.055, 19.214], [6.19, 9.218, 23.289], [8.63, 5.722, 23.229], [1.784, 7.289, 17.345], [8.6, 7.466, 21.274], [8.926, 4.806, 17.462], [9.689, 9.203, 19.66], [5.868, 0.468, 21.474], [8.231, 0.584, 19.133], [5.73, 9.154, 17.762], [6.2, 0.744, 15.526], [3.594, 9.818, 12.18], [0.998, 8.768, 14.271], [9.971, 8.574, 13.293], [3.914, 3.712, 17.687], [2.707, 2.378, 15.68], [10.642, 9.082, 15.804], [3.436, 5.706, 15.831], [8.039, 6.84, 15.072], [7.741, 0.848, 14.569], [5.275, 5.704, 12.337], [8.973, 2.313, 14.432], [4.25, 3.814, 13.848], [10.242, 9.036, 11.352], [10.24, 2.166, 15.726], [1.199, 9.781, 11.668], [2.958, 8.605, 15.444], [4.683, 0.455, 14.585], [4.191, 7.688, 17.466], [3.894, 3.714, 15.615], [8.852, 5.385, 15.605], [10.599, 5.645, 15.793], [7.889, 8.768, 14.088]]}, "run_times": ["melt and quench of 2 cells with the learned potential PET-MAD, 64 runs (167 atoms): 3,027 to 7,310 s each on 4 vCPUs (AMD EPYC, Intel Xeon).", "r²SCAN relaxation, 128 runs (167 atoms): 113 to 884 s each on 16 vCPUs (AMD EPYC, Intel Xeon).", "HSE06 single point, 4 runs (167 atoms): 478 to 940 s each on 16 vCPUs (AMD EPYC, Intel Xeon)."]}